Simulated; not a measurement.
{"formula": "Ge5AsTe4", "space_group": "I4/mmm", "property": "surface energy and work function", "of": {"face": "(1 0 1)", "terminations": ["half a plane of Ge, with Te at 0.42 Å, Ge at 0.83 Å, Te at 1.23 Å, Ge at 1.65 Å and Te at 2.05 Å beneath it as cut", "half a plane of Ge, with Te at 0.39 Å, Ge at 0.85 Å and As at 1.20 Å beneath it as cut"]}, "method": {"name": "r²SCAN+rVV10 on a slab", "program": "dft", "known_error": "In our r²SCAN tests, work functions were 0.2 eV too low on average and up to 0.7 (37 faces of 16 crystals), and five elements' mean surface energies within 21% of measurement; compounds' are untested."}, "notes": ["The surface stress is rough: in our test on one face of a metal, it went from 0.8 to 1.9 N/m with the mesh and the thickness.", "The cut leaves half of one plane on each side, and a face that ends in a whole plane can have very different values.", "The cut breaks 14.7 Ge–Te (2.87 to 3.09 Å) and 3.3 Ge–As (2.90 Å) bonds per nm², for the two new faces together.", "The slab's two sides differ, so its energy and stress are their means, and any pair of numbers is in the order of the terminations.", "The slab is bare and stoichiometric. A learned potential (PET-OMat) chose its cut and starting positions, from which r²SCAN+rVV10 relaxed it, with its middle held. A reconstruction may have been missed, and no other thickness was tried.", "The values leave out spin–orbit coupling."], "caution": "Some of these results are doubtful; see the notes after them.", "values": {"mean_surface_energy_J_per_m2": 0.37, "work_function_eV": [4.57, 4.57], "mean_tensile_surface_stress_averaged_over_directions_N_per_m": -0.1, "outer_atoms_move_out_from_slab_middle_A": [{"Ge": -0.18}, {"Ge": -0.18}]}, "structure": {"cell": {"a": 4.096, "c": 29.523}, "sites": [["Ge", "2a", 0, 0, 0], ["Ge", "4e", 0, 0, 0.2038], ["Ge", "4e", 0, 0, 0.4121], ["As", "2b", 0, 0, 0.5], ["Te", "4e", 0, 0, 0.0991], ["Te", "4e", 0, 0, 0.3009]], "relaxed_in": "r²SCAN+rVV10", "starting_structure": "a calculated one from the Alexandria database", "slab": {"atoms": 60, "thickness_A": 12.2, "surface_cell": {"a": 8.19, "b": 15.04, "gamma": 97.8}}}, "ground_state": {"method": "r²SCAN+rVV10", "program": "dft", "energy_above_hull_meV_per_atom": 113, "magnetic_order": "none"}, "notes_on_the_results": {"notes": ["Relaxing forms new As–As bonds of 2.51 Å.", "It moves As atoms by up to 1.6 Å, so the values are of a face that has rearranged, and may no longer end as it was cut.", "Relaxed in a learned potential, the crystal itself gains a little by distorting, which may have lowered this surface energy by up to 0.03 J/m².", "The atoms of so soft a crystal can stay where the learned potential left them, with forces under the limit, so the outer atoms' moves are unsure.", "Another cut of this face gives 0.4 J/m², as the mean of its two sides.", "Another cut of this face gives 0.38 J/m²."]}, "run_times": {"this_property": ["The learned potential PET-OMat, first guess at the structure, which DFT may not use (10 atoms): 8 s on 4 vCPUs (Intel Xeon).", "The learned potential PET-OMat, screening and relaxations of candidate slabs, 4 runs (at most 112 atoms): from 45 s (1 face) to 4.2 min (14 faces) on 16 vCPUs, summing to 7.2 min.", "r²SCAN+rVV10 relaxation in a fixed cell, 6 runs (cell with vacuum): from 62 s (40 atoms, 21 k-points, 5 steps) to 10 min (60 atoms, 15 k-points, 5 steps) on 16 vCPUs, summing to 27 min.", "r²SCAN+rVV10 single point, 10 runs: from 46 s (10 atoms, 920 k-points) to 5.7 min (30 atoms, 56 k-points, cell with vacuum) on 16 vCPUs, summing to 19 min.", "r²SCAN+rVV10 single point (60 atoms, 28 k-points, cell with vacuum): 8 s on one H100 GPU.", "Together these used 14 vCPU-hours and 8 s of an H100.", "These runs were for 6 cuts of its faces together."]}}